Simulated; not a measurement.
{"formula": "ZnBeS2", "space_group": "P3m1", "property": "spin–orbit splittings at the band edges", "method": {"name": "r²SCAN with spin–orbit coupling", "program": "dft", "known_error": "In our tests on 11 semiconductors with no atom heavier than tellurium, r²SCAN's split-off energies were typically 5% under the measured ones (in Carrier and Wei, arXiv:cond-mat/0403409), while its gaps are usually too narrow, and its spin splittings have had only one test against measurement (Sakano et al., arXiv:1205.3005)."}, "notes": ["The bands, and so the gap, were made self-consistent with spin–orbit coupling, with no atom moved.", "Coordinates of k are in the reciprocal axes of the conventional cell.", "The remaining notes are on the crystal's structure and ground state.", "The gap in r²SCAN is typically 20 to 30% too narrow, by our tests."], "caution": "The crystal's structure or ground state is in some doubt; see the notes after the results.", "structure": {"cell": {"a": 3.62, "c": 5.992}, "sites": [["Zn", "1a", 0, 0, 0], ["Be", "1b", "1/3", "2/3", 0.4965], ["S", "1a", 0, 0, 0.3864], ["S", "1b", "1/3", "2/3", 0.8468]], "relaxed_in": "r²SCAN", "starting_structure": "a calculated one from the Alexandria database"}, "values": {"r²SCAN_gap_without_the_coupling_eV": 3.58, "r²SCAN_gap_with_the_coupling_eV": 3.56, "valence_top_at": "Γ", "conduction_bottom_at": "near k = (0.47, 0, 0.38)", "valence_spin_splitting_meV": 0, "valence_spin_splitting_coefficient_α_eV_Å": "under 0.05", "conduction_spin_splitting_meV": 1}, "ground_state": {"method": "r²SCAN", "program": "dft", "energy_above_hull_meV_per_atom": 56, "magnetic_order": "none"}, "notes_on_the_results": {"notes": ["Without the coupling, neither edge is a threefold level that lies clear of the other bands, so no split-off energy is given.", "Spins at the valence edge: the band's two branches lie within 1 meV of each other. Near Γ they have no splitting that is linear in k, or one with a coefficient under 0.05 eV Å. The fit gives about 0.015, which is too small to be resolved here.", "Spins at the conduction edge: the band's two branches lie 1.5 meV apart. The edge lies 0.142 Å⁻¹ from L, where time reversal makes them meet, and 51 meV lower than the band there. That is more than the splitting, so the edge has been moved by something else, and no linear coefficient describes it.", "The remaining notes are on the crystal's structure and ground state.", "Another structure of this formula, one from the Materials Project in space group R3m, lies 5 meV per atom below the crystal."]}, "run_times": {"this_property": ["r²SCAN+SOC single point with band energies (4 atoms, 196 k-points, with a search for the band edges over many further k-points): 11 s on 4 vCPUs (AMD EPYC)."]}}